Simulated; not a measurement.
{"formula": "LaNiPdAs2", "space_group": "P4/nmm", "property": "electric field gradients and quadrupole couplings", "method": {"name": "r²SCAN", "program": "our DFT code", "known_error": "In our tests on 74 crystals, 83 quadrupole couplings of various elements lay typically 10% from the measured ones, and within 25% four times in five, though small ones can be far off."}, "notes": ["The gradients are for atoms at rest. Vzz is the tensor's principal value of largest size. A coupling is the size of eQVzz/h, for the isotope's tabulated quadrupole moment Q (Stone, IAEA, INDC(NDS)-0833, 2021). A site's number counts its element's sites in the structure's order.", "The gradient at Ni is less sure than the known error says. In our repeats of gradients over 0.3 × 10²¹ V/m² that passed our other checks, our DFT code's and VASP's sizes differed by over a quarter at 17 of 48 sites of Ni and 12 of 44 of Ir, against 4% of all others."], "caution": "Some of these results are doubtful; see the notes after them.", "structure": {"origin_choice": 2, "cell": {"a": 4.36, "c": 9.581}, "sites": [["La", "2c", 0.25, 0.25, 0.2562], ["Ni", "2c", 0.25, 0.25, 0.6064], ["Pd", "2a", 0.75, 0.25, 0], ["As", "2b", 0.75, 0.25, 0.5], ["As", "2c", 0.25, 0.25, 0.8539]], "relaxed_in": "r²SCAN", "starting_structure": "a guess, made by putting other elements into another crystal's structure, and relaxing or resizing it with learned potentials"}, "values": {"sites": {"La": {"Vzz_1e21_V_per_m2": -1.97, "asymmetry": 0.0, "isotope": "139La", "quadrupole_coupling_size_MHz": 9.79, "highest_NQR_line_MHz": 2.1}, "Ni": {"Vzz_1e21_V_per_m2": -0.57, "asymmetry": 0.0, "isotope": "61Ni", "quadrupole_coupling_size_MHz": 2.22, "highest_NQR_line_MHz": 1.11}, "Pd": {"Vzz_1e21_V_per_m2": null}, "As1": {"Vzz_1e21_V_per_m2": -10.7, "asymmetry": 0.0, "Vzz_axis": "along c", "isotope": "75As", "quadrupole_coupling_size_MHz": 80.1, "highest_NQR_line_MHz": 40.1}, "As2": {"Vzz_1e21_V_per_m2": 1.81, "asymmetry": 0.0, "Vzz_axis": "along c (towards a neighbouring Ni)", "isotope": "75As", "quadrupole_coupling_size_MHz": 13.6, "highest_NQR_line_MHz": 6.81}}}, "ground_state": {"method": "r²SCAN", "program": "our DFT code", "energy_above_hull_meV_per_atom": 0, "magnetic_order": "none"}, "notes_on_the_results": {"notes": ["In 10²¹ V/m², Vzz comes out as +1.91 (asymmetry 0.00) at Pd. That isn't given as a value, since it's what is left of large parts that cancel, on which our codes have disagreed.", "By Löwdin's projections, As1's p orbital along the axis of Vzz holds 1.33 electrons, and the two across it 1.17 each on average; As2's p orbital along the axis of Vzz holds 1.24 electrons, and the two across it 1.27 each on average. These counts move charge from anions to cations, so they compare only between sites with like neighbours, and to about 0.03 electron. In our tests an imbalance of under 0.2 electron followed the gradient poorly.", "At La and Ni, a coarser mesh of k-points may change the gradient by up to a quarter, or by 0.04 × 10²¹ V/m² where it is small."]}, "run_times": {"this_property": ["Our DFT code, r²SCAN single point with electric field gradients (10 atoms, 2,028 k-points): 21 s on 16 vCPUs (AMD EPYC).", "Our DFT code, r²SCAN single point with electric field gradients (10 atoms, 1,024 k-points): 40 s on 4 vCPUs (AMD EPYC).", "Our DFT code, r²SCAN single point (10 atoms, 486 k-points): 35 s on 4 vCPUs (AMD EPYC).", "Together these used 11 vCPU-minutes."]}}